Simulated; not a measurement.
{"formula": "ScZrPd", "space_group": "P4mm", "property": "magnetic moments under pressure", "method": {"name": "r²SCAN, from cells of slightly less and more volume with the shape and atoms relaxed, at 0 K", "program": "dft", "known_error": "In our tests of r²SCAN on three strongly magnetic metals, the net moment's fall with pressure was within 12% of the measured one in two of them, but three times too small in YFe₂, and in 29 crystals whose d ln m/d ln V was 1 or more, another meta-GGA found no magnetic order in half, and typically differed by a factor of two in the rest."}, "caution": "The crystal's structure or ground state is in some doubt; see the notes after the results.", "values": {"log_moment_slope_with_log_volume": 0.87, "hydrostatic_bulk_modulus_GPa": 100}, "structure": {"cell": {"a": 3.27, "c": 11.189}, "sites": [["Sc", "1a", 0, 0, 0], ["Sc", "1a", 0, 0, 0.2959], ["Zr", "1a", 0, 0, 0.6026], ["Zr", "1b", 0.5, 0.5, 0.7923], ["Pd", "1b", 0.5, 0.5, 0.1488], ["Pd", "1b", 0.5, 0.5, 0.4437]], "relaxed_in": "r²SCAN", "starting_structure": "a calculated one from the Alexandria database"}, "ground_state": {"method": "r²SCAN", "program": "dft", "energy_above_hull_meV_per_atom": 52, "magnetic_order": "ferromagnetic", "kind_of_order_is_decided_in_this_method": false}, "notes_on_the_results": {"notes": ["With 2% less and more volume (steps of 0.02 in ln V), and the shape and atoms relaxed, in the same magnetic order, the pressure changes by +2.09 and −1.93 GPa, which is a bulk modulus of 100 GPa. Each 1% of volume changes a by 0.25% and c by 0.49%.", "The integral of the spin density's size, which is 0.15 μB per atom, changes by −1.92% when squeezed and by +1.55% when stretched, so d ln m/d ln V is 0.87. The net moment changes by 0.000 and −0.005 μB per formula unit.", "The remaining notes are on the crystal's structure and ground state.", "The magnetic order is undecided, since the lowest states are too close to rank with confidence. DFT often gives a metal weak moments that the real one lacks, so this one's may not be real."]}, "run_times": {"this_property": ["r²SCAN relaxation in a fixed cell, 7 runs (6 atoms, 726 k-points, spin-polarised, 4 steps): 27 to 55 s each on 16 vCPUs, summing to 4.1 min."]}}